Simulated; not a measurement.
{"formula": "Ca4PtZn", "space_group": "C2/c", "property": "orbital make-up of the electronic states", "method": {"name": "r²SCAN, with Löwdin's projections of the states", "program": "our DFT code", "known_error": "In our tests on 61 crystals, our DFT code and VASP agreed within 0.05 eV on a centre and 1 point on a share nine times in ten, but another choice of orbitals often changes a share by 10 to 60% of itself, and typically moves a centre by 0.1 eV, or by 0.3 for an early metal's d and 0.7 for a metal's p."}, "notes": ["Our DFT code projects the states on free atoms' orbitals, made orthogonal by Löwdin's method, and our own script averages over energy, so counts and shares are approximate.", "A shell's centre is the mean energy of the middle 80% of its filled states, over all its element's atoms, and its marks are the means around their 10% and 90% points. Its count includes its share of the bonds, so a formally empty shell has one too.", "In our tests against measurement (in arXiv:1505.05245 and arXiv:2007.11150), r²SCAN put the d states of Zn and Cd 1.6 to 3.2 eV too high.", "Energies are from the Fermi level, and states are counted down to −12 eV, or −17 for Zn 3d. A shell may have gaps between its marks, so its centre is a mean and needn't be a level. Weight in a distant band can pull a mark far out, and the centre too.", "Densities of states are of both spins, and are converged to about 5%, except beside narrow peaks and in dips. Those at the Fermi level are averaged over about 0.1 eV, so beside a steep edge they take in its tail.", "The empty d shell of Ca is projected on for the shares, and not for the counts.", "The d shell of Ca is wide enough to take in part of the neighbours' states, so its weight at the Fermi level can be too high.", "These states are calculated without spin–orbit coupling, which would split Pt 5d."], "caution": "Some of these results are doubtful; see the notes after them.", "structure": {"cell": {"a": 9.375, "b": 13.599, "c": 6.658, "beta": 122.35}, "sites": [["Ca", "8f", 0.118, 0.1729, 0.0874], ["Ca", "8f", 0.2077, 0.4382, 0.2807], ["Pt", "4e", 0, 0.0022, 0.25], ["Zn", "4e", 0, 0.6361, 0.25]], "relaxed_in": "r²SCAN", "starting_structure": "a calculated one from the Alexandria database"}, "values": {"filled_shells": {"Pt 5d": {"electrons_per_atom": 9.5, "centre_eV": -3.22, "lower_mark_eV": -3.6, "upper_mark_eV": -2.5}, "Zn 3d": {"electrons_per_atom": 10.0, "centre_eV": -7.28, "lower_mark_eV": -7.3, "upper_mark_eV": -7.2}}, "states_at_the_fermi_level_per_eV_per_atom": 0.64, "mean_states_per_eV_per_atom_in_ranges_from_the_fermi_level": {"−1.5 to 0 eV": 0.49, "−0.3 to 0 eV": 0.56, "0 to 0.3 eV": 0.77, "0 to 1.5 eV": 0.89}, "shares_at_the_fermi_level_percent": {"Ca 3d": 53, "Pt 5d": 3, "the rest": 44}, "states_at_the_fermi_level_per_eV_per_atom_of_its_element": {"Ca 3d": 0.51, "Pt 5d": 0.1, "Zn 3d": 0.004}}, "ground_state": {"method": "r²SCAN", "program": "our DFT code", "energy_above_hull_meV_per_atom": 56, "magnetic_order": "none"}, "notes_on_the_results": {"notes": ["Within 1.5 eV of the Fermi level the density of states, per eV and atom and averaged over about 0.1 eV, is highest (1.14) at +1.10 eV. Within 1.5 eV of the Fermi level it is lowest (0.39) at −1.15 eV.", "The rest of the states lies in shells that aren't named, such as most elements' outer s, or in no orbital, as between the atoms. At the Fermi level it is so large that the named shells are a poor description. Most metals' empty p shells aren't projected on, so their neighbours' counts and shares take in part of that weight."]}, "run_times": {"this_property": ["Our DFT code, r²SCAN single point with density of states, 2 runs (12 atoms, 6×6×6 k-mesh, 11×11×11 k-mesh for the density of states): 65 s each on 16 vCPUs (AMD EPYC).", "Of these, the runs added for the analysis of the shells (methods run: r²SCAN) used 17 vCPU-minutes.", "Of these, the runs added for the analysis of the Fermi level (methods run: r²SCAN) used 17 vCPU-minutes.", "A calculation may also rest on runs that weren't added for it."]}}